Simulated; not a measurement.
{"formula": "TaRh3", "space_group": "Pm-3m", "property": "relaxed structure and ground state", "method": {"name": "r²SCAN-L", "program": "VASP 6.6.1", "in_general": "The crystal is relaxed with density functional theory in VASP, a plane-wave PAW code, using r²SCAN-L, a meta-GGA functional that takes the density's Laplacian in place of the orbitals' kinetic energy, with spin. DFT starts from a learned potential's guess (PET-MAD or PET-OMat) where that lies near the starting structure, and from the starting structure too where the guess goes far. A few collinear magnetic orders are tried wherever a moment survives, and the relaxation keeps the starting symmetry unless such an order lowers it. All this is at 0 K, for perfectly ordered crystals, without zero-point energy, spin–orbit coupling, a Hubbard U or long-range dispersion forces. VASP gives the energies, forces and stresses, and our own optimiser moves the atoms and the cell, with the stress corrected for the finite cutoff. With moments it converges badly in VASP at these settings. In our tests on 16 small magnets a tenth of its runs failed, and only four crystals had a result after four or more hours on 16 CPUs. Four elements that it doesn't take here converged in it to energies that seem too low by over 0.1 eV per atom, and a compound could do the same.", "caveats": ["In our tests this functional took one or more elements, which it isn't run on, to energies that seem too low by over 0.1 eV per atom. A compound could do the same."]}, "structure": {"cell": {"a": 3.889}, "sites": [["Ta", "1a", 0, 0, 0], ["Rh", "3c", 0, 0.5, 0.5]], "relaxed_in": "r²SCAN-L", "starting_structure": "a measured one from the Crystallography Open Database", "before_relaxation": {"space_group": "Pm-3m", "cell": {"a": 3.86}, "sites": [["Ta", "1a", 0, 0, 0], ["Rh", "3c", 0, 0.5, 0.5]]}}, "values": {"volume_Å3_per_atom": 14.7, "density_g_per_cm3": 13.83, "formation_energy_eV_per_atom": -0.589, "band_gap_eV": 0.0, "magnetic_order": "none"}, "measured": ["Measured at an unlisted temperature: a = 3.860 Å (Transactions of the American Institute of Mining, Metallurgical and Petroleum Engineers 215, 976, 1959; COD 1537859). The relaxed volume is 2.3% larger."], "notes_on_the_results": {"notes": ["Relaxed TaRh₃: space group Pm-3m, 4 atoms in the primitive cell, 14.70 Å³ per atom, 13.83 g/cm³", "Neighbours: Ta has 12 Rh at 2.75 Å [cuboctahedron]. Rh has 4 Ta at 2.75 Å and 8 Rh at 2.75 Å [cuboctahedron]. The shortest Ta–Ta distance is 3.89 Å.", "Formation energy: −0.589 eV per atom, from bcc Ta (space group Im-3m) and fcc Rh (space group Fm-3m).", "Magnetism: no moments. No lower state came from starting with parallel spins.", "Band gap (r²SCAN-L): none, so it is a metal. The density of states at the Fermi level, averaged over about 0.1 eV, is 0.52 per eV per atom."]}, "run_times": {"this_calculation": ["VASP, r²SCAN-L single point, 3 runs (4 atoms, light settings): from 54 s (500 k-points) to 87 s (5×5×5 k-mesh, spin-polarised) on 4 vCPUs, summing to 3.8 min.", "The learned potential PET-OMat, finite-difference Hessian to precondition DFT's relaxation, 2 runs (4 atoms): 6 to 8 s each on 4 vCPUs.", "VASP, r²SCAN-L relaxation (4 atoms, 500 k-points, 3 steps): 2.6 min on 4 vCPUs (Intel Xeon).", "VASP, r²SCAN-L relaxation (4 atoms, 2,048 k-points, 3 steps): 3.2 min on 16 vCPUs (AMD EPYC).", "VASP, r²SCAN-L single point with band energies (4 atoms, 686 k-points, bands at 85 k-points): 2.9 min on 4 vCPUs (Intel Xeon).", "Together these used 90 vCPU-minutes."]}}